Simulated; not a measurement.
{"formula": "K3CuO2", "space_group": "P4_12_12", "property": "electric field gradients and quadrupole couplings", "method": {"name": "r²SCAN", "program": "dft", "known_error": "In our tests on 74 crystals, 83 quadrupole couplings of various elements lay typically 10% from the measured ones, and within 25% four times in five, though small ones can be far off."}, "notes": ["The gradients are for atoms at rest. Vzz is the tensor's principal value of largest size. A coupling is the size of eQVzz/h, for the isotope's tabulated quadrupole moment Q (Stone, IAEA, INDC(NDS)-0833, 2021). A site's number counts its element's sites in the structure's order.", "The remaining notes are on the crystal's structure and ground state.", "r²SCAN puts Cu's and Ag's filled d levels too high, so such a compound's gap is typically 0.8 to 1.5 eV too narrow, and can close."], "caution": "Some of these results are doubtful; see the notes after them.", "values": {"sites": {"K1": {"Vzz_1e21_V_per_m2": -1.34, "asymmetry": 0.44, "isotope": "39K", "quadrupole_coupling_size_MHz": 1.96, "highest_NQR_line_MHz": 1.01}, "K2": {"Vzz_1e21_V_per_m2": 0.29, "asymmetry": 0.65, "isotope": "39K", "quadrupole_coupling_size_MHz": 0.426, "highest_NQR_line_MHz": 0.227}, "K3": {"Vzz_1e21_V_per_m2": 0.72, "asymmetry": 0.75, "isotope": "39K", "quadrupole_coupling_size_MHz": 1.04, "highest_NQR_line_MHz": 0.569}, "K4": {"Vzz_1e21_V_per_m2": 4.11, "asymmetry": 0.81, "isotope": "39K", "quadrupole_coupling_size_MHz": 6.0, "highest_NQR_line_MHz": 3.31}, "Cu": {"Vzz_1e21_V_per_m2": -11.1, "asymmetry": 0.04, "Vzz_axis": "at right angles to c (towards a neighbouring O)", "isotope": "63Cu", "quadrupole_coupling_size_MHz": 58.8, "highest_NQR_line_MHz": 29.4}, "O1": {"Vzz_1e21_V_per_m2": 5.17, "asymmetry": 0.25, "isotope": "17O", "quadrupole_coupling_size_MHz": 3.2, "highest_NQR_line_MHz": 0.948}, "O2": {"Vzz_1e21_V_per_m2": 5.18, "asymmetry": 0.22, "isotope": "17O", "quadrupole_coupling_size_MHz": 3.21, "highest_NQR_line_MHz": 0.953}}}, "structure": {"cell": {"a": 8.563, "c": 13.178}, "sites": [["K", "4a", 0.0251, 0.0251, 0], ["K", "4a", 0.4419, 0.4419, 0], ["K", "8b", 0.0351, 0.4355, 0.0007], ["K", "8b", 0.1464, 0.7342, 0.8562], ["Cu", "8b", 0.2346, 0.236, 0.1668], ["O", "8b", 0.0251, 0.2365, 0.1674], ["O", "8b", 0.0564, 0.7323, 0.0787]], "relaxed_in": "r²SCAN", "starting_structure": "a calculated one from the Materials Project"}, "ground_state": {"method": "r²SCAN", "program": "dft", "energy_above_hull_meV_per_atom": 0, "magnetic_order": "none"}, "notes_on_the_results": {"notes": ["Among the atoms of Cu, Vzz lies along 8 different directions.", "By Löwdin's projections, Cu's d orbitals hold 9.59 electrons, and dxy + dx²−y² − (dxz + dyz)/2 − dz² is +0.38, with z along the axis of Vzz. These counts move charge from anions to cations, so they compare only between sites with like neighbours, and to about 0.03 electron. A positive imbalance makes Vzz more positive, but uneven p orbitals, which aren't counted, often outweigh it.", "Where the asymmetry is near 1, Vzz's sign and axis say little."]}, "run_times": {"this_property": ["r²SCAN single point with electric field gradients (48 atoms, 36 k-points): 27 s on 16 vCPUs (AMD EPYC).", "r²SCAN single point (48 atoms, 36 k-points): 57 s on 16 vCPUs (AMD EPYC).", "Together these used 22 vCPU-minutes."]}}